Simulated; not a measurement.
{"formula": "V2O5", "space_group": "P2_1/c", "property": "band gap", "method": {"name": "HSE06, without phonons or spin–orbit coupling, but for the values that name the coupling", "program": "dft", "known_error": "In our tests on 25 oxides of early transition metals to which it gave 2 to 4 eV, HSE06 missed the measured gap, mostly an edge of absorption, by 0.4 eV on average, and was usually too wide."}, "notes": ["Coordinates of k are in the reciprocal axes of the conventional cell."], "caution": "The crystal's structure or ground state is in some doubt; see the notes after the results.", "structure": {"cell": {"a": 5.078, "b": 5.363, "c": 7.907, "beta": 114.57}, "sites": [["V", "4e", 0.2901, 0.0352, 0.219], ["O", "2a", 0, 0, 0], ["O", "4e", 0.1864, 0.5587, 0.8712], ["O", "4e", 0.4305, 0.1573, 0.7801]], "relaxed_in": "r²SCAN+rVV10", "starting_structure": "a calculated one from the Alexandria database"}, "values": {"band_gap_eV": 3.59, "gap_type": "indirect, but nearly direct", "valence_top_at": "zone-boundary point k = (0.5, 0, 0)", "conduction_bottom_at": "Γ", "least_direct_gap_eV": 3.61, "least_direct_gap_at": "Γ", "band_gap_with_spin_orbit_eV": 3.59}, "measured": ["Measured on V2O5 (Pmmn): band gap 2.3 eV.", "Measured on V2O5 (orthorhombic, Pmmn): optical gap 2.2 eV (single crystal, optical absorption edge).", "Measured on V2O5 (orthorhombic alpha-V2O5, Pmmn): optical gap 2.47 eV (powder, UV-Vis absorption).", "Measured on V2O5 (Pmmn): smallest direct gap 2.3 eV (powder, diffuse reflectance)."], "ground_state": {"method": "r²SCAN+rVV10", "program": "dft", "energy_above_hull_meV_per_atom": 63, "band_gap_eV": 2.45, "magnetic_order": "none"}, "notes_on_the_results": {"notes": ["Spin–orbit coupling doesn't change the gap in r²SCAN on this structure, and so is taken not to change HSE06's.", "The remaining notes are on the crystal's structure and ground state.", "The crystal lies 63 meV per atom above another structure of this formula, one from our own calculations in space group P4/n.", "Another structure of this formula, a measured one (COD 2020756) in space group Pmmn, lies 49 meV per atom below the crystal."]}, "run_times": {"this_property": ["HSE06 single point with band energies (14 atoms, 54 k-points, bands at 8 k-points): 22 s on 16 vCPUs (AMD EPYC).", "r²SCAN single point, 2 runs (14 atoms): 7 s (48 k-points) and 15 s (200 k-points) on 4 vCPUs (AMD EPYC).", "r²SCAN single point with band energies (14 atoms, 48 k-points, bands at 120 k-points): 6 s on 16 vCPUs (AMD EPYC).", "r²SCAN single point with band energies (14 atoms, 48 k-points, bands at 20 k-points): 8 s on 4 vCPUs (AMD EPYC).", "r²SCAN+SOC single point with band energies (14 atoms, 48 k-points, with a search for the band edges over many further k-points): 9 s on 16 vCPUs (AMD EPYC).", "Together these used 12 vCPU-minutes.", "Of these, the runs added for a study of the band edges with spin–orbit coupling (methods run: r²SCAN, r²SCAN+SOC) used 6.0 vCPU-minutes.", "A calculation may also rest on runs that weren't added for it."]}}